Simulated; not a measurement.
{"material": "amorphous Ni₆₅Zn₃₅", "nominal_atomic_percent": {"Ni": 65.0, "Zn": 35.0}, "how_its_cells_were_made": "The learned potential PET-MAD-S 1.6 cooled 6 melts of about 100 atoms (starting temperature 1300 to 1500 K) at 92 to 100 K/ps, with its pressure corrected to DFT's, to 45% of their starting temperature, and then to 300 K in a few ps. VASP, in r²SCAN at one k-point, without spin, then relaxed each glass's atoms and volume at 0 K. So fast a quench leaves more disorder than a real glass has, and the composition may really crystallise or unmix.", "cell": "Number 3 of 3. One cell's values scatter about the glass's.", "atoms_in_the_cell": {"Ni": 65, "Zn": 35}, "structure": {"method": "A learned potential's quench, relaxed in r²SCAN by VASP.", "cubic_cell_side_angstrom": 10.509, "positions_angstrom": {"Ni": [[1.65, 8.51, 9.63], [10.41, 8.06, 8.1], [4.88, 9.71, 9.97], [0.19, 0.47, 8.83], [5.78, 4.06, 6.49], [2.04, 1.49, 7.43], [4.85, 4.82, 8.77], [6.66, 7.21, 0.98], [10.51, 8.02, 3.56], [4.06, 9.19, 3.78], [3.09, 9.77, 1.33], [2.98, 0.38, 5.24], [8.57, 1.88, 8.85], [8.87, 4.16, 9.19], [8.45, 8.29, 4.67], [6.37, 2.79, 2.59], [5.29, 0.22, 5.46], [7.18, 9.19, 10.21], [7.88, 2.88, 0.6], [6.4, 1.54, 7.14], [8.04, 9.32, 1.97], [7.43, 4.11, 4.46], [7.04, 5.55, 7.93], [2.68, 0.07, 9.42], [1.35, 6.14, 4.7], [8.94, 3.59, 2.69], [7.01, 7.23, 3.3], [8.15, 3.48, 6.82], [6.4, 0.74, 1.31], [0.56, 4.08, 3.72], [6.98, 5.14, 10.29], [2.33, 5.94, 0.87], [3.98, 3.24, 2.05], [1.88, 2.2, 9.71], [3.77, 7.72, 0.39], [6.68, 3.32, 8.7], [2.25, 1.61, 1.62], [3.23, 3.95, 10.36], [4.84, 6.56, 6.99], [4.39, 2.4, 8.73], [4.19, 0.31, 7.63], [2.27, 7.28, 6.85], [1.44, 3.79, 1.53], [3.64, 7.01, 4.84], [8.05, 7.92, 7.13], [9.73, 8.95, 10.28], [8.27, 1.34, 2.65], [1.39, 3.28, 5.8], [10.14, 7.13, 5.87], [0.59, 6.01, 2.33], [1.6, 10.24, 3.14], [9.82, 4.66, 5.62], [7.58, 10.09, 5.94], [4.83, 3.29, 4.27], [2.49, 2.51, 3.85], [0.94, 4.49, 9.66], [2.67, 3.79, 7.97], [3.39, 4.84, 5.84], [0.18, 6.67, 10.12], [9.44, 2.51, 4.73], [4.74, 6.98, 2.67], [10.0, 9.5, 6.2], [3.92, 8.91, 6.19], [2.48, 7.59, 2.88], [9.18, 5.92, 3.72]], "Zn": [[2.71, 6.13, 9.02], [0.1, 2.99, 7.86], [7.72, 6.08, 5.68], [5.48, 5.57, 4.53], [10.25, 2.53, 0.14], [9.43, 5.87, 7.76], [9.12, 1.24, 6.67], [6.68, 10.1, 3.66], [0.2, 1.83, 2.76], [4.76, 5.54, 0.8], [6.38, 0.98, 9.43], [8.69, 0.53, 0.36], [0.76, 0.99, 5.29], [8.32, 7.11, 9.56], [1.72, 9.65, 7.34], [4.35, 1.0, 3.1], [0.95, 8.27, 1.35], [4.15, 1.28, 0.37], [2.98, 5.06, 3.26], [5.43, 9.1, 1.73], [9.55, 10.25, 3.83], [5.75, 7.18, 9.25], [3.71, 8.37, 8.46], [8.59, 9.91, 8.31], [7.0, 1.86, 4.86], [1.14, 5.31, 7.05], [1.72, 8.71, 4.99], [5.99, 8.14, 5.33], [6.08, 9.34, 7.72], [9.55, 4.89, 0.82], [7.07, 5.09, 2.22], [5.58, 3.24, 0.29], [9.07, 7.25, 1.64], [0.82, 0.1, 0.61], [3.95, 2.4, 6.26]]}}, "density": {"method": "The volume that VASP's r²SCAN gave after the learned potential's quench.", "known_error": "Against 31 measured amorphous metals it was 3% high on average, and its root-mean-square error in a change was 9%.", "g_per_cm3": 8.73}, "resistivity": {"method": "Calculated by the Kubo–Greenwood formula, in r²SCAN without spin, by our plane-wave PAW DFT code, at 500 eV on a shifted 3×3×3 mesh. The formula's delta function is broadened to a half-width of 0.1 eV at 1/e of its height. The conductivity is averaged over the axes. The structure is VASP's relaxed one, with no thermal motion, so the temperature enters only by the Fermi function. Spin–orbit coupling, localisation beyond the cell, and a real sample's impurities, voids and surfaces are left out.", "known_error": "It narrowly missed our bar on 93 measured amorphous metals with under 40% of Mn, Fe and Co. It was about 10% low on average, and the root-mean-square error of the logarithm was 26% (32% among films), against 53% for one constant. By a split made afterwards, the 71 that are based on transition metals give 21% against 28%, with 83% of clearly different pairs in the right order, where our bar is 85%. All ten that measure over 300 µΩ cm came out at 0.4 to 0.7 of that. Only one of the 93 held nitrogen, and none was a boride or phosphide of an early transition metal.", "cautions": ["Some of these results are doubtful; see the notes after them."], "at_300_k_microohm_cm": 102.0, "at_other_broadenings_microohm_cm": {"0.05 eV": 95.6, "0.2 eV": 116.0, "0.4 eV": 132.0}, "notes_on_the_results": {"cautions": ["In this cell, Bragg reflections are stronger than in most of our glasses, and such partial order can lower the resistivity.", "In this cell, the program found no broadening at which the conductivity is level at 300 K.", "Among the checked alloys that were calculated at 100 to 200 µΩ cm, one constant did as well as this method (22%), so a small difference from another such alloy may not be real."]}}, "density_of_states": {"method": "Our sums over the same levels, in r²SCAN without spin, by our plane-wave PAW DFT code, each broadened by exp(−x²/s²) with s = 0.15 eV, and counting both spins.", "known_error": "It wasn't checked against measurements. A measured Sommerfeld coefficient is larger than the bare one, by the electrons' coupling to vibrations and spins.", "at_the_fermi_level_per_ev_and_atom": 0.86}, "run_times": ["r²SCAN ground state and Kubo–Greenwood sums in our DFT code (100 atoms): 204 s on 16 vCPUs (AMD EPYC)."]}